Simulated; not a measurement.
{"formula": "MnPd2As", "space_group": "Fm-3m", "property": "surface energy and work function", "of": {"face": "(1 0 0)", "termination": "half a plane of MnAs, with 2 Pd at 1.56 Å beneath it as cut"}, "method": {"name": "r²SCAN on a slab", "program": "dft", "known_error": "In our r²SCAN tests on four faces of Fe and Ni, work functions were 0.25 to 1.0 eV too low, and Fe's mean surface energy matched measurement; other magnets' are untested."}, "notes": ["The slab was started in the crystal's magnetic order, and no other was tried at the face.", "The surface stress is rough: in our test on one face of a metal, it went from 0.8 to 1.9 N/m with the mesh and the thickness.", "The moments are sizes, for each element's outermost atoms, however deep those lie. Each is within a sphere whose radius is about 0.4 of its atom's shortest bond, so a change in that bond at the face changes the value by that alone.", "The cut leaves half of one plane on each side, and a face that ends in a whole plane can have very different values.", "The cut breaks 20.5 Mn–As (3.13 Å), 20.5 Mn–Pd (2.71 Å), 20.5 Pd–As (2.71 Å) and 10.2 Pd–Pd (3.13 Å) bonds per nm², for the two new faces together.", "The slab is bare and stoichiometric. A learned potential (PET-OMat) chose its cut and starting positions, from which r²SCAN relaxed it, with its middle held. A reconstruction may have been missed, and no other thickness was tried.", "The remaining notes are on the crystal's structure and ground state.", "r²SCAN can give a metal moments that are too large, or that the real one lacks, and can choose the wrong order."], "caution": "Some of these results are doubtful; see the notes after them.", "structure": {"cell": {"a": 6.254}, "sites": [["Mn", "4a", 0, 0, 0], ["Pd", "8c", 0.25, 0.25, 0.25], ["As", "4b", 0.5, 0.5, 0.5]], "relaxed_in": "r²SCAN", "starting_structure": "a calculated one from the Materials Project", "slab": {"atoms": 32, "thickness_A": 12.5, "surface_cell": {"a": 4.42, "b": 8.84, "gamma": 90.0}}}, "values": {"surface_energy_J_per_m2": 1.0, "work_function_eV": 4.52, "tensile_surface_stress_averaged_over_directions_N_per_m": 1.2, "outer_atoms_move_out_from_slab_middle_A": {"Mn": -0.47, "As": -0.25}, "moment_within_spheres_of_topmost_atoms_μB": {"Mn": 4.19}, "their_moment_within_spheres_in_the_crystal_μB": {"Mn": 4.18}}, "ground_state": {"method": "r²SCAN", "program": "dft", "energy_above_hull_meV_per_atom": 105, "magnetic_order": "ferromagnetic"}, "notes_on_the_results": {"notes": ["Relaxing moves Pd atoms by up to 1.0 Å, so the values are of a face that has rearranged, and may no longer end as it was cut.", "Another cut of this face gives 1.07 J/m², as the mean of its two sides."]}, "run_times": {"this_property": ["The learned potential PET-OMat, first guess at the structure, which DFT may not use (4 atoms): 7 s on 4 vCPUs (Intel Xeon).", "The learned potential PET-OMat, screening and relaxations of candidate slabs, 3 runs (at most 96 atoms): from 51 s (1 face) to 3.5 min (8 faces) on 16 vCPUs (AMD EPYC), summing to 5.3 min.", "r²SCAN relaxation in a fixed cell (20 atoms, 54 k-points, spin-polarised, cell with vacuum, 5 steps): 5 s on one H100 GPU.", "r²SCAN relaxation in a fixed cell (24 atoms, 45 k-points, spin-polarised, cell with vacuum, 10 steps): 75 s on 16 vCPUs (AMD EPYC 9R45).", "r²SCAN single point, 3 runs (spin-polarised): from 73 s (4 atoms, 3,510 k-points) to 3.3 min (20 atoms, 117 k-points, cell with vacuum) on 4 vCPUs, summing to 6.9 min.", "r²SCAN single point (24 atoms, 104 k-points, spin-polarised, cell with vacuum): 53 s on 16 vCPUs (AMD EPYC).", "r²SCAN relaxation in a fixed cell, 2 runs (spin-polarised, cell with vacuum): 28 s (16 atoms, 81 k-points, 4 steps) and 2.0 min (32 atoms, 45 k-points, 5 steps) on 16 vCPUs (AMD EPYC).", "r²SCAN single point, 3 runs (spin-polarised): from 23 s (16 atoms, 169 k-points, cell with vacuum) to 2.2 min (32 atoms, 91 k-points, cell with vacuum) on 16 vCPUs (AMD EPYC), summing to 3.8 min.", "r²SCAN single point (4 atoms, 3,549 k-points, spin-polarised): 67 s on 4 vCPUs (AMD EPYC).", "Together these used 4.2 vCPU-hours and 5 s of an H100.", "These runs were for 4 cuts of its faces together."]}}